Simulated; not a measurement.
{"material": "amorphous Ta₅₇Nb₂₉Hf₁₄ oxide", "family": "optical oxide films and glasses", "design": {"base": "Ta", "second": "Nb", "second_percent": 29, "third": "Hf", "third_percent": 14, "fourth": null, "fourth_percent": 0}, "nominal_atomic_percent": {"Hf": 4.08, "Nb": 8.45, "O": 70.85, "Ta": 16.62}, "method": "One cell of this glass, which learned potentials quenched from the melt and DFT then relaxed. One cell's values scatter about the glass's. Springs kept the hot anions from pairing. So fast a quench leaves more disorder than a real glass has, and the composition may really crystallise or unmix. VASP then calculated the cells in r²SCAN+rVV10 at one k-point, without spin. A cell counts as relaxed if no force is over 0.15 eV/Å. A learned potential proposes how the ions follow a strain or a field, and directions in which it slides are pinned. That can leave one cell's modulus a fifth too high. The moduli are Voigt's averages, an upper bound. Neighbours are counted within 1.32 times the cation's usual distance to its three nearest anions, and their means are over the cations. The mean bond length averages each kind of bond's median. The formation energy is from the elements' crystals and molecules, whose runs had their own cutoff and k-meshes, with no correction. The electrons' responses are plain r²SCAN's. The spectrum is of independent electrons on a finer mesh, with the empty bands raised by HSE06's shift. Tauc's line is fitted where α is 30,000 to 200,000 per cm, and no gap is given where it ends well below the cells' lowest transitions. The index is at 633 nm, from ε∞ in a finite field, with that spectrum's dispersion.", "check_against_measurements": {"summary": "Against measurements on dense films and bulk glasses of oxides and oxynitrides, this method's mean error, and its root-mean-square error in a change, were: density 1% low and 5% (45 cases); Young's modulus 18% low and 21% (29 cases); index 1% high and 3% (34 cases); dielectric constant κ 3% low and 37% (76 cases); Tauc gap 13% low and 23% (31 cases, and 1 with no value). Over amorphous materials of all sorts, they were 1% high and 2% for 50 bond lengths, and 1% high and 13% for 53 coordination numbers. No formation energy or thermal conductivity was compared.", "properties": {"density": {"bar": "met", "least_change_taken_as_resolved": "12%"}, "Young's modulus": {"bar": "missed, with an error in a change of 21% (23% among films), against a bar of 11% and 64% for predicting no change", "least_change_taken_as_resolved": "26%"}, "refractive index": {"bar": "missed, with an error in a change of 4.1% among films, against a bar of 3.5% and 19% for predicting no change", "least_change_taken_as_resolved": "7%"}, "dielectric constant κ": {"bar": "missed, with an error in a change of 37% (45% among films), against a bar of 15% and 90% for predicting no change", "least_change_taken_as_resolved": "57%"}, "Tauc gap": {"bar": "missed, with an error in a change of 23%, against a bar of 9% and 39% for predicting no change", "least_change_taken_as_resolved": "26%"}, "mean bond length": {"bar": "missed, with an error in a change of 2.7% among films, against a bar of 2% and 22% for predicting no change", "least_change_taken_as_resolved": "4%"}, "mean coordination number": {"bar": "missed, with an error in a change of 13% (15% among films), against a bar of 10% and 69% for predicting no change", "least_change_taken_as_resolved": "17%"}}}, "atoms_in_the_cell": {"Hf": 4, "Nb": 8, "O": 68, "Ta": 16}, "density_g_per_cm3": 6.824, "youngs_modulus_gpa": 81.017, "mean_coordination": 5.714, "mean_bond_length_angstrom": 1.99, "formation_energy_ev_per_atom": -3.05, "static_dielectric_constant": 19.828, "refractive_index": 2.132, "tauc_gap_ev": 4.258, "bulk_modulus_gpa": 61.382, "shear_modulus_gpa": 31.647, "electronic_dielectric_constant": 4.343, "hse06_gap_between_levels_at_gamma_ev": 4.248, "failures": [], "structure_from_the_learned_potential": {"cubic_cell_side_angstrom": 11.017, "positions_angstrom": {"Hf": [[3.847, 2.66, 0.744], [1.375, 9.294, 7.683], [5.831, 0.649, 9.029], [3.314, 5.308, 3.559]], "Nb": [[0.739, 0.958, 5.072], [2.43, 10.487, 1.997], [4.466, 8.74, 4.581], [6.615, 3.89, 7.543], [8.391, 5.719, 10.261], [0.384, 9.354, 10.688], [2.044, 4.097, 6.503], [4.565, 2.513, 4.034]], "O": [[2.806, 2.634, 7.459], [5.296, 1.939, 2.229], [5.019, 7.112, 9.138], [10.549, 1.714, 0.79], [10.336, 6.209, 2.982], [3.789, 3.999, 5.145], [3.865, 0.379, 8.92], [8.325, 10.811, 5.306], [8.043, 7.588, 10.348], [7.259, 0.351, 10.471], [9.624, 5.384, 0.528], [2.369, 5.234, 8.03], [6.917, 0.232, 7.28], [0.505, 10.387, 1.481], [7.473, 7.655, 7.39], [10.949, 8.447, 9.077], [8.946, 1.314, 8.53], [1.639, 0.255, 6.889], [9.886, 3.711, 9.563], [10.315, 1.151, 3.664], [7.946, 7.17, 2.729], [4.61, 10.348, 0.804], [10.383, 9.73, 6.853], [1.953, 5.87, 2.252], [4.697, 7.506, 6.187], [8.354, 3.425, 6.874], [9.166, 7.644, 5.507], [2.392, 9.35, 0.345], [5.323, 1.674, 10.841], [6.571, 5.328, 6.253], [0.289, 7.645, 0.624], [5.681, 2.386, 7.989], [2.243, 2.228, 10.348], [7.301, 4.552, 9.146], [1.155, 10.636, 9.391], [0.926, 4.362, 0.412], [4.01, 4.356, 10.684], [3.021, 8.884, 8.762], [2.939, 6.983, 10.441], [5.208, 10.075, 5.727], [4.966, 5.028, 8.006], [3.611, 9.675, 3.198], [6.247, 10.912, 3.331], [0.385, 8.245, 3.966], [5.813, 9.514, 9.584], [0.232, 3.943, 6.913], [2.692, 1.188, 1.625], [5.182, 5.61, 2.855], [6.967, 5.68, 0.593], [7.056, 9.489, 1.139], [8.613, 9.511, 8.475], [9.36, 9.566, 2.935], [9.394, 6.339, 8.567], [1.511, 10.893, 3.818], [5.02, 7.702, 0.778], [3.458, 3.535, 2.585], [0.463, 7.453, 6.828], [6.222, 2.174, 5.049], [3.168, 7.278, 4.136], [1.721, 5.496, 5.113], [2.424, 8.894, 5.936], [8.075, 0.901, 1.821], [9.596, 9.976, 0.014], [0.441, 2.028, 8.782], [5.774, 8.071, 3.581], [3.729, 1.137, 4.595], [1.457, 2.586, 5.055], [10.221, 1.362, 6.411]], "Ta": [[8.896, 11.003, 7.181], [0.307, 5.98, 1.409], [7.733, 9.452, 10.444], [0.304, 2.825, 10.597], [9.459, 7.884, 7.512], [9.89, 2.857, 7.788], [9.43, 7.821, 3.666], [4.095, 8.706, 10.351], [1.472, 7.46, 5.185], [6.208, 6.834, 1.923], [3.668, 5.638, 9.409], [2.244, 1.185, 8.55], [6.52, 0.277, 5.12], [5.857, 6.76, 7.332], [9.777, 0.276, 2.129], [6.164, 0.368, 1.306]]}}, "structure_relaxed_by_dft": {"cubic_cell_side_angstrom": 10.98, "positions_angstrom": {"Hf": [[3.84, 2.659, 0.752], [1.389, 9.269, 7.635], [5.805, 0.639, 9.012], [3.3, 5.291, 3.535]], "Nb": [[0.747, 0.942, 5.065], [2.452, 10.455, 1.985], [4.471, 8.717, 4.583], [6.539, 3.858, 7.431], [8.36, 5.647, 10.22], [0.381, 9.33, 10.653], [2.018, 4.097, 6.471], [4.585, 2.527, 4.037]], "O": [[2.79, 2.649, 7.445], [5.306, 1.971, 2.226], [5.0, 7.065, 9.134], [10.491, 1.725, 0.818], [10.337, 6.151, 3.021], [3.775, 3.99, 5.139], [3.839, 0.368, 8.928], [8.283, 10.747, 5.284], [8.05, 7.537, 10.319], [7.24, 0.335, 10.437], [9.586, 5.339, 0.558], [2.322, 5.258, 7.968], [6.902, 0.236, 7.271], [0.521, 10.373, 1.472], [7.472, 7.609, 7.366], [10.935, 8.415, 9.036], [8.912, 1.306, 8.515], [1.649, 0.276, 6.864], [9.791, 3.705, 9.549], [10.27, 1.126, 3.669], [7.958, 7.111, 2.678], [4.562, 10.301, 0.788], [10.378, 9.709, 6.821], [1.968, 5.891, 2.217], [4.656, 7.505, 6.207], [8.294, 3.402, 6.809], [9.171, 7.598, 5.49], [2.36, 9.309, 0.334], [5.322, 1.661, 10.826], [6.488, 5.321, 6.172], [0.23, 7.644, 0.647], [5.626, 2.368, 7.986], [2.223, 2.214, 10.325], [7.261, 4.596, 9.0], [1.133, 10.623, 9.345], [0.945, 4.365, 0.394], [3.983, 4.332, 10.64], [3.015, 8.848, 8.725], [2.898, 6.959, 10.41], [5.176, 10.045, 5.758], [4.916, 5.001, 7.953], [3.606, 9.624, 3.188], [6.189, 10.896, 3.345], [0.406, 8.257, 3.914], [5.809, 9.46, 9.547], [0.206, 3.938, 6.875], [2.693, 1.2, 1.63], [5.19, 5.562, 2.846], [6.927, 5.638, 0.557], [7.004, 9.424, 1.153], [8.602, 9.46, 8.452], [9.331, 9.524, 2.9], [9.416, 6.297, 8.553], [1.544, 10.878, 3.796], [4.977, 7.658, 0.786], [3.442, 3.519, 2.586], [0.49, 7.432, 6.796], [6.226, 2.209, 5.091], [3.196, 7.243, 4.139], [1.703, 5.474, 5.059], [2.427, 8.898, 5.879], [8.029, 0.884, 1.82], [9.558, 9.957, 0.037], [0.431, 2.074, 8.745], [5.789, 8.032, 3.584], [3.782, 1.121, 4.588], [1.462, 2.573, 5.038], [10.179, 1.371, 6.39]], "Ta": [[8.888, 10.958, 7.152], [0.298, 5.962, 1.406], [7.708, 9.391, 10.416], [0.287, 2.828, 10.571], [9.456, 7.839, 7.498], [9.819, 2.867, 7.76], [9.424, 7.779, 3.648], [4.08, 8.684, 10.334], [1.48, 7.445, 5.138], [6.198, 6.808, 1.924], [3.624, 5.618, 9.369], [2.228, 1.199, 8.544], [6.48, 0.289, 5.145], [5.837, 6.737, 7.322], [9.756, 0.268, 2.114], [6.156, 0.369, 1.314]]}}, "run_times": ["melt and quench on the learned potential PET-MAD-S 1.6 (with VASP's single points, to correct its pressure), 4 runs (96 to 103 atoms): 5,832 to 7,157 s each on 4 vCPUs (AMD EPYC).", "r²SCAN+rVV10 relaxation in VASP, 6 runs (96 to 103 atoms): 646 to 1,594 s each on 16 vCPUs (AMD EPYC, Intel Xeon).", "r²SCAN response to a field in VASP, 4 runs (96 to 103 atoms): 1,952 to 3,382 s each on 16 vCPUs (AMD EPYC, Intel Xeon).", "r²SCAN+rVV10 force constants in VASP, 4 runs (96 to 103 atoms): 590 to 1,075 s each on 16 vCPUs (AMD EPYC, Intel Xeon).", "r²SCAN+rVV10 elastic constants in VASP, 6 runs (96 to 103 atoms): 838 to 2,617 s each on 16 vCPUs (AMD EPYC, Intel Xeon).", "HSE06 levels in VASP, 4 runs (96 to 103 atoms): 260 to 424 s each on 16 vCPUs (AMD EPYC, Intel Xeon).", "r²SCAN optical spectrum in VASP, 4 runs (96 to 103 atoms): 716 to 1,285 s each on 16 vCPUs (AMD EPYC, Intel Xeon).", "r²SCAN response to a field in VASP (again, by damped steps, as the Born charges had missed their sum rule) (96 atoms): 4,606 s on 16 vCPUs (AMD EPYC).", "melt and quench on the learned potential PET-MAD-S 1.6, 2 runs (96 atoms): 5,453 to 7,516 s each on 4 vCPUs (AMD EPYC)."]}